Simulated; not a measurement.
{"formula": "PtO", "space_group": "P4_2/mmc", "property": "band gap", "method": {"name": "HSE06, without phonons or spin–orbit coupling, but for the values that name the coupling", "program": "dft", "known_error": "We have no test on such crystals, and in our tests on nine compounds of Pd, Pt or Ir without moments, none an oxide, fluoride or chloride, HSE06 missed the measured gap by 0.3 eV on average, either way."}, "notes": ["The change that spin–orbit coupling makes to the gap is from HSE06 made self-consistent with it."], "caution": "The crystal's structure or ground state is in some doubt; see the notes after the results.", "values": {"band_gap_eV": 1.03, "gap_type": "direct", "valence_top_at": "M", "conduction_bottom_at": "M", "least_direct_gap_eV": 1.03, "band_gap_with_spin_orbit_eV": 0.97, "least_direct_gap_with_spin_orbit_eV": 0.97}, "measured": ["Measured on PtO (phase not stated): band gap 1.3 eV (anodic passive film on the metal)."], "structure": {"cell": {"a": 3.125, "c": 5.276}, "sites": [["Pt", "2c", 0, 0.5, 0], ["O", "2e", 0, 0, 0.25]], "relaxed_in": "r²SCAN", "starting_structure": "a calculated one from the Materials Project"}, "ground_state": {"method": "r²SCAN", "program": "dft", "energy_above_hull_meV_per_atom": 106, "band_gap_eV": 0.0, "band_gap_with_spin_orbit_eV": 0.0, "magnetic_order": "none"}, "notes_on_the_results": {"notes": ["The structure was relaxed as a metal's, since r²SCAN leaves it no gap.", "The remaining notes are on the crystal's structure and ground state.", "The ground state's bands, in r²SCAN, touch or overlap only slightly, and that functional can close a real gap.", "Spin–orbit coupling takes the ground state's density of states at the Fermi level from 0.12 to 0.10 per eV per atom."]}, "run_times": {"this_property": ["HSE06 single point with band energies (4 atoms, 405 k-points, bands at 7 k-points): 10 s on 16 vCPUs (AMD EPYC).", "HSE06+SOC single point with band energies, 2 runs (4 atoms, 405 k-points): 81 s (bands at 3 k-points) and 88 s (bands at 5 k-points) on 16 vCPUs (AMD EPYC).", "Together these used 48 vCPU-minutes."]}}